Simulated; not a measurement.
{"formula": "Mg2Co5GeB2", "space_group": "P4/mbm", "property": "electric field gradients and quadrupole couplings", "method": {"name": "r²SCAN", "program": "dft", "known_error": "In our tests on 74 crystals, none a known magnet or with a U, 83 quadrupole couplings lay typically 10% from the measured ones, but small ones can be far off, and in four salts with nearly degenerate d orbitals Fe's Mössbauer splittings were mostly 1.6 to 3 times too large."}, "notes": ["The gradients are for atoms at rest. Vzz is the tensor's principal value of largest size. A coupling is the size of eQVzz/h, for the isotope's tabulated quadrupole moment Q (Stone, IAEA, INDC(NDS)-0833, 2021). A site's number counts its element's sites in the structure's order.", "At Mg, Co1, Co2 and Ge, a coarser mesh of k-points may change the gradient by up to a quarter, or by 0.04 × 10²¹ V/m² where it is small.", "The gradients are those of the magnetic state, whose order, uneven filling of the orbitals or slight distortion can give a site a gradient or an asymmetry that the structure's symmetry forbids. Where it makes a site's atoms differ, the largest is given. An NQR line leaves out the hyperfine field of that order, which would split it.", "The remaining notes are on the crystal's structure and ground state.", "r²SCAN puts the magnetic metals Cr, Fe and Co too low in energy beside many of their compounds, so one that has been made can seem unstable, most of all where that element is among its competing phases."], "caution": "Some of these results are doubtful; see the notes after them.", "values": {"sites": {"Mg": {"Vzz_1e21_V_per_m2": 0.82, "asymmetry": 0.36, "isotope": "25Mg", "quadrupole_coupling_size_MHz": 3.94, "highest_NQR_line_MHz": 1.15}, "Co1": {"Vzz_1e21_V_per_m2": 2.74, "asymmetry": 0.13, "isotope": "59Co", "quadrupole_coupling_size_MHz": 27.9, "highest_NQR_line_MHz": 5.96}, "Co2": {"Vzz_1e21_V_per_m2": -2.27, "asymmetry": 0.04, "isotope": "59Co", "quadrupole_coupling_size_MHz": 23.1, "highest_NQR_line_MHz": 4.94}, "Ge": {"Vzz_1e21_V_per_m2": 8.13, "asymmetry": 0.0, "isotope": "73Ge", "quadrupole_coupling_size_MHz": 38.5, "highest_NQR_line_MHz": 6.42}, "B": {"Vzz_1e21_V_per_m2": 0.23, "asymmetry": 0.96, "Vzz_axis": "at right angles to c", "isotope": "11B", "quadrupole_coupling_size_MHz": 0.222, "highest_NQR_line_MHz": 0.127}}}, "structure": {"cell": {"a": 8.682, "c": 2.797}, "sites": [["Mg", "4g", 0.1753, 0.6753, 0], ["Co", "2c", 0, 0.5, 0.5], ["Co", "8j", 0.0699, 0.218, 0.5], ["Ge", "2a", 0, 0, 0], ["B", "4g", 0.378, 0.878, 0]], "relaxed_in": "r²SCAN", "starting_structure": "a calculated one from the Alexandria database"}, "ground_state": {"method": "r²SCAN", "program": "dft", "energy_above_hull_meV_per_atom": 25, "magnetic_order": "antiferromagnetic", "kind_of_order_is_decided_in_this_method": false}, "notes_on_the_results": {"notes": ["By Löwdin's projections, B's p orbital along the axis of Vzz holds 1.00 electrons, and the two across it 0.97 each on average. These counts move charge from anions to cations, so they compare only between sites with like neighbours, and to about 0.03 electron. In our tests an imbalance of under 0.2 electron followed the gradient poorly.", "Where the asymmetry is near 1, Vzz's sign and axis say little.", "The remaining notes are on the crystal's structure and ground state.", "The magnetic order is undecided, since the lowest states are too close to rank with confidence. DFT often gives a metal weak moments that the real one lacks, so this one's may not be real."]}, "run_times": {"this_property": ["r²SCAN single point with electric field gradients, 2 runs (20 atoms, spin-polarised): 1.8 min (384 k-points) and 2.2 min (936 k-points) on 16 vCPUs.", "r²SCAN single point (20 atoms, 384 k-points, spin-polarised): 58 s on 16 vCPUs (AMD EPYC).", "Together these used 79 vCPU-minutes."]}}